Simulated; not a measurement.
{"formula": "La2Pt3P", "space_group": "Fmmm", "property": "electric field gradients and quadrupole couplings", "method": {"name": "r²SCAN", "program": "dft", "known_error": "In our tests on 74 crystals, 83 quadrupole couplings of various elements lay typically 10% from the measured ones, and within 25% four times in five, though small ones can be far off."}, "notes": ["The gradients are for atoms at rest. Vzz is the tensor's principal value of largest size. A coupling is the size of eQVzz/h, for the isotope's tabulated quadrupole moment Q (Stone, IAEA, INDC(NDS)-0833, 2021). A site's number counts its element's sites in the structure's order.", "Spin–orbit coupling is left out, which can move the gradients at and beside Pt. In our tests it moved some heavy elements' by next to nothing, and Bi's in Bi₂Se₃ by over half."], "caution": "Some of these results are doubtful; see the notes after them.", "values": {"sites": {"La1": {"Vzz_1e21_V_per_m2": -7.34, "asymmetry": 0.06, "Vzz_axis": "along a", "isotope": "139La", "quadrupole_coupling_size_MHz": 36.6, "highest_NQR_line_MHz": 7.83}, "La2": {"Vzz_1e21_V_per_m2": -8.89, "asymmetry": 0.23, "Vzz_axis": "along a", "isotope": "139La", "quadrupole_coupling_size_MHz": 44.3, "highest_NQR_line_MHz": 9.44}, "Pt1": {"Vzz_1e21_V_per_m2": null}, "Pt2": {"Vzz_1e21_V_per_m2": null}, "P": {"Vzz_1e21_V_per_m2": -3.63, "asymmetry": 0.0}}}, "structure": {"cell": {"a": 8.139, "b": 8.664, "c": 15.043}, "sites": [["La", "8f", 0.25, 0.25, 0.25], ["La", "8g", 0.2391, 0, 0], ["Pt", "8i", 0, 0, 0.1763], ["Pt", "16m", 0, 0.2357, 0.4123], ["P", "8i", 0, 0, 0.3342]], "relaxed_in": "r²SCAN", "starting_structure": "a calculated one from the Alexandria database"}, "ground_state": {"method": "r²SCAN", "program": "dft", "energy_above_hull_meV_per_atom": 27, "magnetic_order": "none"}, "notes_on_the_results": {"notes": ["In 10²¹ V/m², Vzz comes out as +36.0 (asymmetry 0.68) at Pt1 and +33.2 (asymmetry 0.74) at Pt2. That isn't given as a value, since it's what is left of large parts that cancel, on which our codes have disagreed.", "At P, a coarser mesh of k-points may change the gradient by up to a quarter, or by 0.04 × 10²¹ V/m² where it is small.", "The remaining notes are on the crystal's structure and ground state.", "Spin–orbit coupling takes the ground state's density of states at the Fermi level from 0.39 to 0.28 per eV per atom."]}, "run_times": {"this_property": ["r²SCAN single point with electric field gradients, 2 runs (12 atoms): 12 s (720 k-points) and 12 s (360 k-points) on 16 vCPUs (AMD EPYC)."]}}